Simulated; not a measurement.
{"formula": "LaOs2", "space_group": "Fd-3m", "property": "Mössbauer parameters", "of": {"nucleus": "189Os"}, "method": {"name": "r²SCAN", "program": "dft", "known_error": "These runs use's own PAW data, which differ from the ground state's."}, "notes": ["The parameters are for atoms at rest. Velocities are for the γ ray of 36.2 keV. The coupling is eQVzz, for the ground level's tabulated quadrupole moment Q of +860 mb (Stone, IAEA, INDC(NDS)-0833, 2021).", "The isomer shift is against a source of ¹⁸⁹Ir, from the density at the nucleus by a straight line that is fitted to the measured shifts of 5 sites. So few sites, none of them in an alloy, make the known error itself unsure, and three of them are complex ions, which we calculated in salts of our own choice. We haven't compared this nucleus's calculated couplings with measured ones.", "Spin–orbit coupling is left out, which can move the gradients at and beside Os. In our tests it moved some heavy elements' by next to nothing, and Bi's in Bi₂Se₃ by over half.", "The remaining notes are on the crystal's structure and ground state.", "A real form can lie above another if it is made at high pressure or temperature. DFT can also misrank two forms, as r²SCAN puts rutile above anatase, and hcp Co above bcc."], "caution": "The crystal's structure or ground state is in some doubt; see the notes after the results.", "values": {"sites": {"Os": {"isomer_shift_mm_per_s": -1.49, "quadrupole_coupling_mm_per_s": -17.7, "Vzz_1e21_V_per_m2": -24.9, "asymmetry": 0, "Vzz_axis": "along ⟨111⟩"}}}, "structure": {"origin_choice": 2, "cell": {"a": 7.723}, "sites": [["La", "8a", 0.125, 0.125, 0.125], ["Os", "16d", 0.5, 0.5, 0.5]], "relaxed_in": "r²SCAN", "starting_structure": "a measured one from the Crystallography Open Database"}, "ground_state": {"method": "r²SCAN", "program": "dft", "energy_above_hull_meV_per_atom": 87, "magnetic_order": "none"}, "notes_on_the_results": {"notes": ["By Löwdin's projections in the DFT code, Os's d orbitals hold 6.94 electrons, and dxy + dx²−y² − (dxz + dyz)/2 − dz² is +0.26, with z along the axis of Vzz. These counts move charge from anions to cations, so they compare only between sites with like neighbours, and to about 0.03 electron. A positive imbalance makes Vzz more positive, but uneven p orbitals, which aren't counted, often outweigh it.", "The remaining notes are on the crystal's structure and ground state.", "Another structure of this formula, one from the Materials Project in space group P6_3/mmc, lies 32 meV per atom below the crystal."]}, "run_times": {"this_property": ["r²SCAN single point with electric field gradients (6 atoms, 15×15×15 k-mesh): 48 s on 4 vCPUs (Intel Xeon).", "r²SCAN single point with electric field gradients on a coarser k-mesh as a check (6 atoms, 12×12×12 k-mesh): 30 s on 4 vCPUs (Intel Xeon).", "r²SCAN single point (6 atoms, 9×9×9 k-mesh): 7 s on 4 vCPUs (AMD EPYC).", "Together these used 5.7 vCPU-minutes."]}}